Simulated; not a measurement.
{"formula": "Cs2Pb(CO3)2", "space_group": "R-3m", "property": "effective masses", "method": {"name": "r²SCAN without spin–orbit coupling or phonons, as the bare bands' conductivity masses, averaged over each edge's carriers at 300 K", "program": "The DFT code and BoltzTraP2 26.3.1"}, "notes": ["A carrier's mass is the harmonic mean over directions.", "The distance to the next band is the least at one k-point, among the states within 0.1 eV of the edge.", "Spin–orbit coupling on its heavy atoms can change the masses markedly.", "Values are capped at 50 mₑ. A heavier mass is only rough, and the interpolation's noise can make it far too light.", "Coordinates of k are in the reciprocal axes of the conventional cell.", "The remaining notes are on the crystal's structure and ground state.", "The gap in r²SCAN is typically 20 to 30% too narrow, by our tests.", "With spin–orbit coupling a gap in r²SCAN is usually too narrow, so it needn't be nearer the real one than the gap without."], "caution": "Some of these results are doubtful; see the notes after them.", "structure": {"cell": {"a": 5.794, "c": 20.062}, "sites": [["Cs", "6c", 0, 0, 0.2116], ["Pb", "3a", 0, 0, 0], ["C", "6c", 0, 0, 0.4073], ["O", "18h", 0.1288, 0.8712, 0.5919]], "relaxed_in": "r²SCAN", "starting_structure": "a calculated one, made by putting other elements into a structure from the Materials Project or the Crystallography Open Database and relaxing it with the learned potential PET-OMat"}, "values": {"electron_mass_mₑ": 0.75, "electron_masses_by_direction_mₑ": {"in the ab plane": 0.61, "along c": 1.4}, "electron_density_of_states_mass_mₑ": 1.6, "effective_density_of_conduction_states_at_300_K_per_cm3": 5.3e+19, "conduction_bottom_at": "zone-boundary point k = (0.5, 0, 0.5)", "distance_to_the_next_conduction_band_eV": 0.98, "hole_mass_mₑ": 3.6, "hole_masses_by_direction_mₑ": {"in the ab plane": 2.4, "along c": "over 50"}, "hole_density_of_states_mass_mₑ": 4.5, "effective_density_of_valence_states_at_300_K_per_cm3": 2.4e+20, "valence_top_at": "Γ", "distance_to_the_next_valence_band_eV": 0.05}, "ground_state": {"method": "r²SCAN", "program": "dft", "energy_above_hull_meV_per_atom": 31, "magnetic_order": "none"}, "notes_on_the_results": {"notes": ["Holes, whose edge lies at Γ: 2.44 mₑ in the ab plane and 79 along c, with a harmonic mean of 3.60. Their density-of-states mass, with all bands and valleys, is 4.48 mₑ. At the edge's own wavevector, the next band lies 0.12 eV lower. Among the states within 0.1 eV of the edge, that vertical distance falls to about 0.05 eV."], "on_the_method": {"known_error": "We have no test on bands as narrow as its holes', whose masses depend strongly on the functional, and whose real carriers often hop as small polarons."}}, "run_times": {"this_property": ["r²SCAN single point with band energies (11 atoms, 4×4×4 k-mesh, bands at 32 k-points): 8 s on 4 vCPUs (Intel Xeon).", "r²SCAN single point with band energies, 4 runs (11 atoms, 4×4×4 k-mesh): from 4 s (bands at 215 k-points) to 13 s (bands at 320 k-points) on 16 vCPUs, summing to 34 s.", "BoltzTraP2, band interpolation and Boltzmann transport (11 atoms, 3 bands, 422 irreducible k-points): 4 s on 4 vCPUs (Intel Xeon).", "Together these used 9.9 vCPU-minutes."]}}